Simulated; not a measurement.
{"property": "adsorption energy", "adsorbate": "Hthd", "adsorbate_name": "2,2,6,6-tetramethyl-3,5-heptanedione (enol)", "adsorbate_formula": "C11H20O2", "surface": "Mo(110), with half a layer of O in threefold hollows (2×1)", "series": ["Adsorption of the β-diketones on Mo(110), with half a layer of O in threefold hollows (2×1), changing the end groups", "Adsorption of Hthd on metals with adsorbed O, changing the metal, with its usual cover of O", "Adsorption of Hthd on the metals, nitrides and oxides that meet in selective deposition, changing the surface"], "definition": "The energy of the slab with one adsorbate, less those of the relaxed clean slab and the free adsorbate, so that a negative one means binding. It has no zero-point, thermal or spin–orbit term.", "method": "Plane-wave PAW DFT, with a dipole correction and Gaussian smearing of 0.2 eV, extrapolated to none. r²SCAN+rVV10 relaxed the slabs at a cutoff of 570 eV with a shifted 2×2 mesh, and their energies are single points with a shifted 3×3 mesh. rev-vdW-DF2 and vdW-DF2 each relaxed the lowest structure and its references again, with no search of its own (so a looser form may be lower in it) and with the slab scaled to its own lattice, at 510 eV (570 for vdW-DF2). The free adsorbate is in a box, at Γ with 0.01 eV of smearing, relaxed from a conformer that the learned potential OrbMol chose. The DFT code's cutoffs are the middle of a smooth edge, and its single points have its search for lower electronic states. The slab's runs have no spin.", "slab": "The slab was cut from the bulk crystal, with 4 atomic layers. The lowest 2 are held at the bulk's places. Its pattern was then repeated in a wider cell. Its cell has 104 Mo and 13 O, and one adsorbate on one side, which is 0.55 per nm².", "search": "The learned potential PET-MAD with D3 and another learned potential proposed poses from 240 starts and 48 further moves. DFT took a few steps in 13 trials, and went on to relax 6. The search was for the whole molecule, and didn't look for its reactions, whose products may lie much lower. Starts were put in contact, so a barrier may lie between the gas and a structure here.", "known_errors": "This sort of face wasn't checked against measurements. On others r²SCAN+rVV10 mostly bound small adsorbates too strongly, with mean errors of 23% for atoms, radicals and CO on bare metals, 31% for other molecules there and 41% on bare conducting compounds. Against the RPA on its own structures, on Cu, Ru, Mo and TiN, r²SCAN+rVV10 bound molecules more strongly by 0.42 eV on average (44%, in 38 cases), and atoms and radicals by 0.45 eV (12%, in 17). rev-vdW-DF2 did so by 21% and 13%. In 70 random cases, two searches that were at least as thorough as this one differed by over 0.05 eV in five (by up to 1.2 eV, or about 50%), and in a sixth only one of them found a minimum with the molecule whole. So a lower structure is missed in a few per cent or more. In 25 cases, 1.3 to 2 times the area moved the energy by 0.02 eV on average (1%), and 0.19 at most. On ten metallic faces two more held layers moved CO's and O's energies by 0.06 eV on average (2%), and by 0.13 at most.", "notes": ["The pattern of O is borrowed from W(110)."], "adsorption_energy_eV": {"r²SCAN+rVV10": -1.32, "rev-vdW-DF2": -1.05, "vdW-DF2": -0.94}, "agreement": "The 3 functionals agree on the sign. They span 0.38 eV, or 29% of r²SCAN+rVV10's value.", "lower_product_from_another_start": {"about": "So in r²SCAN+rVV10 the whole adsorbate is at best metastable. The barrier to this wasn't calculated and may be high, and other products may lie lower.", "binding": "It is split into C11H19O2 (bonded to the surface's Mo) and H (bonded to the surface's O). Within the adsorbate 1 O–H bond opened. Within the slab 1 Mo–O bond opened.", "energy_from_the_same_zero_eV": {"r²SCAN+rVV10": -2.02, "rev-vdW-DF2": -1.67, "vdW-DF2": -1.39}}, "log10_of_the_desorption_rate_per_s": {"about": "Only an estimate, which takes the binding energy for the barrier. Its prefactor of 1e16 per second is assumed, and could be off by two or three powers of ten. Each 0.1 eV of error in the energy is about another, and r²SCAN+rVV10 mostly binds too strongly, so the true rate is probably higher, and may lie outside the range. A reaction may come first.", "150 °C": {"r²SCAN+rVV10": 0, "range_over_the_functionals": [0, 5]}, "300 °C": {"r²SCAN+rVV10": 4, "range_over_the_functionals": [4, 8]}}, "in_r²SCAN+rVV10": {"geometry": {"about": "A bond here is a distance within 0.4 Å of the sum of two covalent radii, or 0.3 Å with H.", "binding": "1 of its O is bonded to 1 Mo of the surface.", "bonds_to_the_surface": {"adsorbate O (which had bonds to 1 C) to surface Mo (which had 1 O among its neighbours)": {"ang": [2.24], "bond_index_ICOBI": [0.25]}}, "height_of_its_lowest_O_over_the_outermost_O_ang": 1.15, "its_most_changed_bonds_free_and_adsorbed_ang": {"O–H": [[1.03, 0.983]], "C–O": [[1.252, 1.269], [1.316, 1.327]], "C–C": [[1.431, 1.419], [1.537, 1.542], [1.536, 1.541], [1.526, 1.531]]}, "largest_move_in_the_slab_but_for_H_ang": {"Mo": 0.19}, "shortest_distance_to_its_periodic_images_ang": 5.36}, "parts_of_the_energy_eV": {"straining_the_slab": 0.22, "straining_the_adsorbate": 0.37, "between_its_periodic_images_without_the_slab": 0.0, "joining_the_two_in_those_shapes": -1.91}, "rVV10's_term_within_the_whole_eV": -0.89, "bader_charges_e": {"net_on_the_adsorbate's_atoms": 0.03, "at_its_closest_bonds_before_and_after": {"adsorbate O (which had bonds to 1 C)": [-1.19, -1.25], "surface Mo (which had 1 O among its neighbours)": [0.38, 0.56]}}, "dipole_of_the_free_adsorbate_debye": 2.77, "work_function_clean_and_covered_eV": [5.18, 4.08], "d_band_centre_of_the_clean_site_from_the_fermi_level_eV": {"Mo": -0.36}, "other_relaxed_structures": [{"binding": "No atom of it is within bonding distance of the surface, and it has no ordinary hydrogen bond.", "energy_from_the_same_zero_eV": -0.92}], "structure": {"about": "In Å, from the slab's nearest atom, with z along the outward normal.", "cell_ang": [[13.704, 0.0, 0.0], [-5.41, 13.261, 0.0], [0.0, 0.0, 32.0]], "adsorbate": ["C -0.69 3.43 4.07", "C -0.99 1.93 3.95", "C -2.31 1.71 3.23", "C -1.09 1.30 5.36", "C 0.16 1.23 3.22", "O -0.07 0.56 2.17", "C 1.45 1.26 3.81", "C 2.43 0.34 3.55", "O 2.23 -0.69 2.74", "C 3.76 0.32 4.27", "C 4.40 1.71 4.25", "C 4.71 -0.70 3.62", "C 3.49 -0.11 5.72", "H 0.21 3.62 4.65", "H -1.53 3.91 4.59", "H -0.59 3.89 3.10", "H -2.56 0.65 3.12", "H -2.29 2.15 2.22", "H -3.11 2.21 3.77", "H -0.19 1.48 5.95", "H -1.27 0.23 5.30", "H -1.94 1.76 5.88", "H 1.64 1.99 4.58", "H 1.30 -0.68 2.42", "H 3.77 2.46 4.74", "H 5.35 1.67 4.77", "H 4.58 2.04 3.22", "H 5.66 -0.68 4.16", "H 4.31 -1.71 3.65", "H 4.91 -0.44 2.58", "H 4.43 -0.18 6.26", "H 3.00 -1.09 5.76", "H 2.85 0.61 6.24"], "nearest_atoms_of_the_slab": ["Mo 0.00 0.00 0.00", "O -0.27 -1.80 1.04", "O -1.73 4.44 1.01", "O -2.80 -0.68 1.01", "O 0.79 3.42 1.02", "O 3.32 2.38 1.01", "O 5.85 1.37 1.02", "Mo -2.50 0.96 -0.18", "O 2.24 -2.75 0.98", "Mo -0.85 2.99 -0.14", "Mo 2.57 -1.09 -0.17", "Mo 4.20 0.92 -0.12", "Mo -3.38 3.99 -0.12", "Mo 1.68 1.96 -0.12", "Mo 5.09 -2.11 -0.17", "Mo 6.73 -0.10 -0.11", "O 4.78 -3.72 1.01", "O -5.32 0.36 1.02", "Mo -5.02 1.97 -0.17", "Mo 0.59 -3.18 -0.13", "Mo 1.13 5.04 -0.17", "Mo 6.17 2.99 -0.17"]}}, "as_the_other_functionals_relaxed_it": {"rev-vdW-DF2": {"lattice_longer_by_percent": 0.1, "bond_from_its_O_to_Mo_ang": 2.26}, "vdW-DF2": {"lattice_longer_by_percent": 2.7, "bond_from_its_O_to_Mo_ang": 2.39}}, "orbital_levels_from_the_vacuum_eV": {"about": "An empty level within 1.2 eV of the vacuum is left out.", "r²SCAN+rVV10": {"free_adsorbate": {"highest_filled": -6.02, "lowest_empty": -1.98}}}, "runs_below": "They are those on the slab with its adsorbate, and any that ran out of memory. The references' had like inputs, and are left out with their warnings. The first steps were stopped after six on purpose, which the DFT code can call a failure.", "run_times": ["relaxations with a learned potential, and not DFT (150 atoms): 55 s on one shared H100.", "search for poses with the learned potential PET-MAD-S 1.6.0 and D3 (150 atoms): 2,387 s on 16 vCPUs (AMD EPYC).", "r²SCAN+rVV10 first steps from several poses in the DFT code, 4 runs (150 atoms): 1,141 to 2,011 s each on 16 vCPUs (AMD EPYC, Intel Xeon).", "r²SCAN+rVV10 relaxation, 6 runs (150 atoms): 217 to 1,854 s each on 16 vCPUs (AMD EPYC).", "r²SCAN+rVV10 single point, 5 runs (150 atoms): 292 to 954 s each on 32 vCPUs (AMD EPYC, Intel Xeon).", "rev-vdW-DF2 relaxation, 2 runs (150 atoms): 859 to 1,497 s each on 16 vCPUs (AMD EPYC).", "rev-vdW-DF2 single point, 2 runs (150 atoms): 109 to 159 s each on 32 vCPUs (AMD EPYC, Intel Xeon).", "vdW-DF2 relaxation, 2 runs (150 atoms): 907 to 1,214 s each on 16 vCPUs (AMD EPYC).", "vdW-DF2 single point, 2 runs (150 atoms): 118 to 136 s each on 32 vCPUs (AMD EPYC)."]}